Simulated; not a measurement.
{"reaction": "LuCl3 → LuCl2 + Cl", "what": "Loss of Cl from lutetium trichloride as a radical, in the gas", "about": "Each species is calculated as one uncharged molecule in vacuum, in its lowest form found, whatever its form in a real solid, liquid or vapour. Molecules are chosen to fill series, and some have never been made.", "series": ["Loss of Cl from MCl3 as a radical, in the gas", "Loss of X from LuX3 as a radical, in the gas"], "method": {"program": "The DFT code, in Gaussian basis sets, with all electrons and scalar relativity (X2C).", "structures": "Shapes, conformers and spins were searched with the learned potential OrbMol-v2. The lowest few of each spin were then relaxed in PBE0-D3(BJ), which also gave the harmonic vibrations. That used x2c-TZVPPall on C and H, and the energies' basis on other atoms.", "energies": "Single points on those structures, each with a search for lower electronic states, in x2c-TZVPPall (quadruple zeta from K on) with added diffuse functions, and with no counterpoise correction. Open shells are unrestricted, and so is a singlet where that lowers it. Each species has the spin that is lowest in ωB97M-V, which is the main method. ωB97M(2) is a double hybrid. Its second-order term can fail badly for a partly filled d shell, above all in the first row.", "CCSD(T)": "On restricted Hartree–Fock orbitals, in x2c-TZVPPall, plus MP2's change on going to x2c-QZVPPall with added diffuse functions. Hf to Hg instead have cc-pwCVTZ-PP and cc-pwCVQZ-PP, with core potentials. The valence is correlated, with any shells just under it, and the rest is frozen. It isn't extrapolated to a complete basis.", "thermal_terms": "An ideal gas at 1 bar, of rigid rotors with PBE0-D3(BJ)'s unscaled harmonic vibrations. The entropy of modes under about 100 cm⁻¹ is damped by Grimme's formula. Only one conformer counts, so entropies and free energies of floppy molecules are rough. All the methods share these terms, and the spin–orbit shift.", "charges_and_bond_orders": "Intrinsic charges and spin populations come from the DFT code's own form of intrinsic atomic orbitals, and bond orders are Wiberg–Mayer indices in similar orbitals.", "spin_orbit_coupling": "Its shift is that of self-consistent two-component PBE0, in a triple-zeta basis with spin–orbit core potentials on heavy atoms. A light degenerate radical has its first-order lowering instead, and a free F, Cl or Br atom has its hydride's shift plus that lowering (an atom's from the DFT code's built-in PBE atom)."}, "check_against_measurements": "This reaction counts as unchecked, as the check had too few cases like it. On 30 measured transition metals' bond enthalpies (nearly all to F, Cl or methyl, and none of them to Zr or Hf), ωB97M-V is off by a mean of 18 kJ/mol (4.8%), and passes the marks that were set beforehand.", "check_of_the_search": "Of 139 random reactions that were searched again, with 2.5 times the effort and other random starts, 0 of 263 species and 2 of 32 saddles came out over 4 kJ/mol lower. The largest fall in a barrier was 41 kJ/mol (13%). The reaction enthalpies moved by a mean of 0.1 kJ/mol (0.04%). That leaves out 1 whose repeat hadn't ended.", "products_less_reactants": {"enthalpy_at_298_K_kJ_per_mol": {"ωB97M-V": 509.4, "PBE0-D3(BJ)": 497.0, "r²SCAN-D4": 508.3, "ωB97M(2)": 491.7, "CCSD(T)": 496.9}, "agreement": "The 5 values agree on its sign. They span 18 kJ/mol, or 3% of ωB97M-V's.", "its_parts_kJ_per_mol": {"ωB97M-V electronic energy": 515.0, "spin–orbit shift": -3.8, "PBE0-D3(BJ) zero-point energy": -3.0, "heating to 298 K": 1.2}, "PBE0-D3(BJ)_entropy_at_298_K_J_per_mol_K": 135, "ωB97M-V_Gibbs_energy_at_1_bar_kJ_per_mol": {"298 K": 469, "500 K": 440, "700 K": 411}, "D3(BJ)_dispersion's_part_of_PBE0's_value_kJ_per_mol": 4.9}, "the_broken_bond_in_PBE0-D3(BJ)": {"ligand": "Cl", "distances_Å": {"Lu–Cl": 2.39}, "bond_order": 0.98, "relaxed_force_constant_N_per_m": 206, "ligand's_intrinsic_charge_e": -0.41, "ligand's_Bader_charge_e": -0.71, "electronic_energy_to_part_the_unrelaxed_fragments_kJ_per_mol": 502, "their_relaxation_afterwards_kJ_per_mol": {"the rest": -1, "the ligand": 0}}, "ceilings_on_the_rate": {"method": "A rough ceiling, as no path was searched: the equilibrium constant, times the rate at which the two products would rejoin if every collision of hard spheres 5 Å across did so, and at most kT/h. A barrier to rejoining, a change of spin or the need to line up makes the real rate lower, perhaps by powers of ten. It's the forward rate alone, in the high-pressure limit, so a small molecule at a reactor's pressure can be far slower, and a surface far faster. The rates aren't checked against measurements, and an error of 10 kJ/mol changes one 8-fold at 300 °C. The methods share their entropies, whose error can be tenfold too, and isn't in the spread.", "200 °C": {"log10_of_the_rate_per_s": {"ωB97M-V": -39.2, "PBE0-D3(BJ)": -37.8, "r²SCAN-D4": -39.1, "ωB97M(2)": -37.2, "CCSD(T)": -37.8}, "spread_across_methods_in_powers_of_ten": 2.0, "in_ωB97M-V": {"set_by": "the products' parting", "ΔH_kJ_per_mol": 509, "log10_of_the_prefactor_of_exp(−ΔH/RT)_per_s": 17.0}}, "300 °C": {"log10_of_the_rate_per_s": {"ωB97M-V": -29.4, "PBE0-D3(BJ)": -28.2, "r²SCAN-D4": -29.3, "ωB97M(2)": -27.7, "CCSD(T)": -28.2}, "spread_across_methods_in_powers_of_ten": 1.6, "in_ωB97M-V": {"set_by": "the products' parting", "ΔH_kJ_per_mol": 509, "log10_of_the_prefactor_of_exp(−ΔH/RT)_per_s": 17.0}}, "400 °C": {"log10_of_the_rate_per_s": {"ωB97M-V": -22.5, "PBE0-D3(BJ)": -21.5, "r²SCAN-D4": -22.4, "ωB97M(2)": -21.1, "CCSD(T)": -21.5}, "spread_across_methods_in_powers_of_ten": 1.4, "in_ωB97M-V": {"set_by": "the products' parting", "ΔH_kJ_per_mol": 509, "log10_of_the_prefactor_of_exp(−ΔH/RT)_per_s": 17.0}}}, "species": [{"species": "LuCl3", "name": "lutetium trichloride", "formula": "Cl3Lu", "spin": "singlet", "starts_relaxed": {"by the learned potential": 16, "by DFT, until clearly higher": 3}, "in_PBE0-D3(BJ)": {"bonds_to_the_centre": [{"ligand": "Cl", "count": 3, "distances_Å": {"Lu–Cl": 2.39}, "bond_order": 0.98, "relaxed_force_constant_N_per_m": 206, "ligand's_intrinsic_charge_e": -0.41}], "angles_degrees": {"Cl–Lu–Cl": [120]}, "centre's_charge_e": {"intrinsic": 1.23, "Bader": 2.13}, "dipole_moment_D": 0.01, "highest_filled_level_eV": -9.13, "orbital_gap_eV": 6.25, "zero_point_energy_kJ_per_mol": 7.4, "entropy_at_298_K_J_per_mol_K": 346, "strongest_harmonic_infrared_bands_[cm⁻¹,km/mol]": [[356, 186]], "atoms_Å": "Lu 0.000 0.000 0.000; Cl 0.769 1.714 1.478; Cl 0.113 -2.292 0.667; Cl -0.876 0.578 -2.147"}}, {"species": "LuCl2", "name": "lutetium dichloride", "formula": "Cl2Lu", "spin": "doublet", "⟨S²⟩_in_ωB97M-V": 0.751, "starts_relaxed": {"by the learned potential": 8, "by DFT, until clearly higher": 3}, "in_PBE0-D3(BJ)": {"bonds_to_the_centre": [{"ligand": "Cl", "count": 2, "distances_Å": {"Lu–Cl": 2.384}, "bond_order": 1.01, "relaxed_force_constant_N_per_m": 199, "ligand's_intrinsic_charge_e": -0.41}], "angles_degrees": {"Cl–Lu–Cl": [128]}, "centre's_charge_e": {"intrinsic": 0.82, "Bader": 1.47}, "centre's_intrinsic_spin_population": 0.98, "dipole_moment_D": 2.6, "highest_filled_level_eV": -5.39, "orbital_gap_eV": 2.59, "zero_point_energy_kJ_per_mol": 4.4, "entropy_at_298_K_J_per_mol_K": 316, "strongest_harmonic_infrared_bands_[cm⁻¹,km/mol]": [[345, 96]], "atoms_Å": "Lu 0.000 0.000 0.000; Cl 2.265 0.544 0.507; Cl -1.615 1.358 -1.107"}}, {"species": "Cl", "name": "chlorine atom", "formula": "Cl", "smiles": "[Cl]", "spin": "doublet", "⟨S²⟩_in_ωB97M-V": 0.752}], "run_times": ["search over shapes, conformers and spins, with the learned potential OrbMol-v2, 2 runs (3 to 4 atoms): 11 to 19 s each on 4 vCPUs (AMD EPYC).", "PBE0-D3(BJ) relaxations and vibrations, in the DFT code, 3 runs (1 to 4 atoms): 5 to 281 s each on 4 vCPUs (AMD EPYC, Intel Xeon).", "single points in four functionals, with PBE0's charges and bond orders, in the DFT code, 3 runs (1 to 4 atoms): 7 to 94 s each on 4 vCPUs (AMD EPYC, Intel Xeon).", "PBE0 single points without and with spin–orbit coupling, in the DFT code, 3 runs (2 to 4 atoms): 3 to 81 s each on 4 vCPUs (AMD EPYC).", "CCSD(T) in a triple-zeta basis, and MP2 in a quadruple-zeta one, in the DFT code, 2 runs (3 to 4 atoms): 42 s each on 8 vCPUs (AMD EPYC).", "CCSD(T) in a triple-zeta basis, and MP2 in a quadruple-zeta one, in the DFT code (1 atoms): 4 s on 4 vCPUs (AMD EPYC).", "PBE0-D3(BJ) single points of the two unrelaxed fragments, in the DFT code (3 atoms): 9 s on 4 vCPUs (AMD EPYC)."]}